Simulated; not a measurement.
{"formula": "RbNaZn2Sb2", "space_group": "P-3m1", "property": "spin–orbit splittings at the band edges", "method": {"name": "r²SCAN with spin–orbit coupling", "program": "dft", "known_error": "In our tests on 11 semiconductors with no atom heavier than tellurium, r²SCAN's split-off energies were typically 5% under the measured ones (in Carrier and Wei, arXiv:cond-mat/0403409), while its gaps are usually too narrow, and its spin splittings have had only one test against measurement (Sakano et al., arXiv:1205.3005)."}, "notes": ["The bands, and so the gap, were made self-consistent with spin–orbit coupling, with no atom moved.", "The crystal has an inversion, which with time reversal keeps every level twofold, so no band's spins are split.", "Coordinates of k are in the reciprocal axes of the conventional cell.", "The remaining notes are on the crystal's structure and ground state.", "Without spin–orbit coupling, a narrow gap in r²SCAN+rVV10 of a compound of Sb, Te, Hg or Tl can be too wide as well as too narrow.", "With spin–orbit coupling a gap in r²SCAN+rVV10 is usually too narrow, so it needn't be nearer the real one than the gap without."], "values": {"r²SCAN_gap_without_the_coupling_eV": 1.02, "r²SCAN_gap_with_the_coupling_eV": 0.83, "valence_top_at": "Γ", "conduction_bottom_at": "near k = (0, 0, 0.21)", "valence_spin_splitting_meV": 0, "valence_spin_splitting_coefficient_α_eV_Å": 0, "conduction_spin_splitting_meV": 0, "conduction_spin_splitting_coefficient_α_eV_Å": 0}, "structure": {"cell": {"a": 4.496, "c": 9.842}, "sites": [["Rb", "1a", 0, 0, 0], ["Na", "1b", 0, 0, 0.5], ["Zn", "2d", "1/3", "2/3", 0.2972], ["Sb", "2d", "1/3", "2/3", 0.7224]], "relaxed_in": "r²SCAN+rVV10", "starting_structure": "a calculated one from the Alexandria database"}, "ground_state": {"method": "r²SCAN+rVV10", "program": "dft", "energy_above_hull_meV_per_atom": 3, "magnetic_order": "none"}, "notes_on_the_results": {"notes": ["Without the coupling, neither edge is a threefold level that lies clear of the other bands, so no split-off energy is given."]}, "run_times": {"this_property": ["r²SCAN single point, 2 runs (6 atoms): 4 s (75 k-points) and 7 s (243 k-points) on 4 vCPUs (Intel Xeon).", "r²SCAN single point with band energies, 3 runs (6 atoms, 75 k-points): from 5 s (bands at 9 k-points) to 8 s (bands at 13 k-points) on 4 vCPUs, summing to 20 s.", "r²SCAN+SOC single point with band energies (6 atoms, 75 k-points, with a search for the band edges over many further k-points): 5 s on 16 vCPUs (AMD EPYC).", "Together these used 3.4 vCPU-minutes."]}}